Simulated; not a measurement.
{"material": "amorphous In₄₃Ga₄₀Zn₁₇ oxide", "nominal_atomic_percent": {"Ga": 16.56, "In": 17.81, "O": 58.59, "Zn": 7.04}, "how_its_cells_were_made": "The learned potential PET-MAD-S 1.6 cooled 6 melts of about 99 atoms (starting temperature 3000 to 3500 K) at 67 to 76 K/ps, with its pressure corrected to DFT's, to 45% of their starting temperature, and then to 300 K in a few ps. VASP, in r²SCAN+rVV10 without spin, then relaxed each glass's atoms and volume at 0 K. Springs kept the hot anions from pairing. So fast a quench leaves more disorder than a real glass has, and the composition may really crystallise or unmix.", "cell": "Number 2 of 6. One cell's values scatter about the glass's.", "atoms_in_the_cell": {"Ga": 17, "In": 17, "O": 58, "Zn": 7}, "structure": {"method": "A learned potential's quench, last relaxed in r²SCAN+rVV10 by our DFT code.", "cubic_cell_side_angstrom": 10.662, "positions_angstrom": {"Ga": [[6.72, 2.66, 5.83], [1.04, 1.96, 3.04], [0.31, 6.8, 2.4], [7.23, 6.21, 7.11], [4.3, 4.79, 6.05], [3.92, 2.13, 4.24], [7.69, 5.99, 2.13], [7.56, 3.43, 0.38], [3.45, 7.04, 8.04], [0.82, 8.75, 8.79], [9.13, 0.81, 0.51], [2.51, 4.71, 3.19], [5.67, 7.25, 4.74], [4.65, 9.74, 4.18], [0.95, 0.94, 9.04], [10.26, 10.13, 4.59], [0.61, 5.61, 7.52]], "In": [[2.65, 10.63, 6.73], [0.51, 3.73, 0.34], [5.58, 1.4, 8.97], [8.6, 3.85, 8.21], [5.41, 4.41, 2.85], [9.41, 8.04, 6.48], [2.81, 3.52, 8.64], [3.73, 9.35, 9.96], [3.38, 1.85, 0.92], [8.54, 0.64, 7.67], [5.84, 9.22, 7.48], [2.03, 7.42, 5.31], [9.55, 6.36, 10.13], [5.39, 4.74, 9.57], [0.58, 2.68, 5.88], [8.61, 2.22, 3.09], [9.13, 4.95, 4.72]], "O": [[4.58, 3.81, 7.57], [6.04, 9.03, 5.39], [5.17, 3.24, 5.05], [8.99, 10.28, 3.26], [2.73, 5.84, 6.74], [8.07, 9.98, 0.65], [0.25, 8.54, 1.9], [7.59, 4.25, 3.14], [4.23, 10.62, 8.15], [0.23, 8.45, 4.83], [7.63, 7.99, 7.76], [3.96, 8.03, 4.07], [1.92, 1.91, 7.44], [0.76, 0.86, 4.68], [9.46, 5.76, 8.12], [2.25, 0.69, 2.26], [0.64, 5.93, 0.73], [7.68, 4.19, 6.26], [7.17, 2.77, 9.38], [9.88, 8.36, 9.57], [3.63, 5.43, 1.74], [0.76, 10.24, 7.66], [3.23, 8.32, 1.08], [6.42, 4.78, 0.89], [9.18, 4.21, 10.59], [1.76, 2.25, 10.15], [4.41, 2.88, 10.04], [10.21, 3.15, 3.98], [2.3, 3.03, 4.41], [0.2, 4.75, 5.96], [8.16, 7.22, 0.81], [1.5, 6.19, 3.64], [4.56, 2.5, 2.55], [10.25, 1.79, 1.63], [7.04, 10.33, 8.86], [5.5, 6.3, 6.3], [9.78, 0.96, 9.49], [4.8, 0.33, 0.17], [0.61, 7.46, 7.23], [6.14, 6.65, 3.04], [9.62, 2.34, 7.2], [1.74, 3.45, 1.99], [3.55, 5.57, 9.41], [3.19, 8.57, 6.63], [8.93, 10.05, 6.01], [3.99, 5.28, 4.27], [3.8, 0.46, 5.01], [8.15, 6.69, 5.51], [1.0, 4.49, 8.92], [7.08, 5.42, 8.75], [1.69, 10.17, 10.1], [4.91, 7.94, 8.84], [7.6, 1.81, 1.26], [7.42, 1.56, 4.56], [5.95, 10.1, 3.01], [9.35, 6.2, 3.0], [2.24, 7.73, 9.29], [6.59, 1.38, 7.09]], "Zn": [[6.34, 0.11, 1.31], [7.99, 8.82, 9.65], [7.39, 10.29, 4.45], [9.02, 8.82, 1.88], [1.71, 9.67, 1.44], [2.56, 6.45, 0.22], [4.21, 7.22, 2.29]]}}, "density": {"method": "The volume that VASP's r²SCAN+rVV10 gave after the learned potential's quench.", "known_error": "It was 4% from the measured density (root mean square) in 45 oxide glasses and dense films.", "g_per_cm3": 6.2}, "thermal_conductivity": {"method": "Calculated by the harmonic theory of Allen and Feldman, in r²SCAN+rVV10 without spin, by our plane-wave PAW DFT code. That relaxed the cell's atoms again at its volume, to 0.003 eV/Å, and found its force constants by perturbation theory, at 500 eV and Γ. They were interpolated to 4×4×4 wavevectors, with the long-ranged forces of the Born charges. A mode's diffusivity sums its couplings to the others by the heat flux, and we gave that sum's delta function a Gaussian's standard deviation of 1 meV, which is four spacings of the lower half of the modes. The modes have Bose–Einstein statistics, and the structure is frozen at every temperature. Anharmonicity, the long free paths of sound waves, any electrons' heat and a film's interfaces are left out.", "known_error": "It usually reads low, and it failed its check on films. For about 55 bulk oxide glasses at room temperature, it gave a median 0.8 of the measured value, and 0.65 to 1.1 for eight in ten. About a quarter of those were measured as diffusivities, which we multiplied by our own heat capacities. For 19 oxide and nitride films the median was 0.8 too, but that range was 0.5 to 1.6, and it predicted the changes between one laboratory's films no better than assuming none. In–Zn and In–Ga–Zn oxides read 0.45 to 0.75, and no oxide of Hf or Zr could be checked. Other temperatures are nearly unchecked, and the cold values can be much lower still, as Si₃N₄'s was at 100 K.", "cautions": ["Some of these results are doubtful; see the notes after them."], "at_300_k_w_per_m_k": 0.834, "along_x_y_and_z_at_300_k_w_per_m_k": [0.806, 0.836, 0.861], "by_temperature_w_per_m_k": {"100 K": 0.468, "150 K": 0.618, "200 K": 0.719, "250 K": 0.788, "300 K": 0.834, "400 K": 0.891, "500 K": 0.921, "600 K": 0.939}, "notes_on_the_results": {"cautions": ["In this cell, some interpolated modes away from Γ are imaginary, and are left out."]}}, "dielectric_response": {"method": "Perturbation theory in r²SCAN+rVV10 by our DFT code, on a shifted 2×2×2 mesh, with the ions' part from the harmonic modes at Γ. One soft mode can dominate that part in a cell.", "known_error": "These weren't themselves checked against measurements. In 356 oxide cells both constants were a median 2% above those of a method in VASP, whose static constant erred by about 25% against measured oxides. That one was 1.6 to 1.8 times too high for five of nine films with much La or Zr, and only 0.4 to 0.6 of the four highest measured constants, those of Nb₂O₅, SrTa₂O₆, LaLuO₃ and a bismuth borate.", "electronic_dielectric_constant": 4.14, "static_dielectric_constant": 17.3, "mean_born_charges_e": {"Ga": 2.95, "In": 3.26, "O": -2.09, "Zn": 2.19}}, "run_times": ["r²SCAN+rVV10 relaxation, perturbation theory with a field and Allen–Feldman sums in our DFT code (99 atoms): 670 s on 16 vCPUs (AMD EPYC)."]}